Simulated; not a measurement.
{"formula": "NaZn2BO4", "space_group": "I-42m", "property": "relaxed structure and formation energy", "method": {"name": "r²SCAN", "program": "dft", "known_error": "On oxides and halides in our tests, it missed measured formation enthalpies by 0.07 eV per atom and volumes by 1% on average. Its competing phases and elements may have used any of our builds. Put on one zero, their energies agreed within 0.13 meV per atom in nine of ten, but about one magnetic run in fifty ended in another state."}, "notes": ["A learned potential took the relaxation's first steps, and DFT finished it. No distortion of lower symmetry was looked for, except any that an order of spins or orbitals brings, so the crystal may be unstable against one.", "The hull is built from a list of measured and predicted phases of these elements, in the same method. Most of those were relaxed by a learned potential and then loosely by DFT, which in a few left the potential's cell as it was.", "The formation energy is relative to bcc Na, hcp Zn, α-rhombohedral B and O₂ molecules.", "Our list of phases has no other structure of this formula, so none was compared.", "The gap in r²SCAN is typically 20 to 30% too narrow, by our tests."], "structure": {"cell": {"a": 4.78, "c": 6.981}, "sites": [["Na", "2a", 0, 0, 0], ["Zn", "4d", 0, 0.5, 0.25], ["B", "2b", 0, 0, 0.5], ["O", "8i", 0.1827, 0.1827, 0.3811]], "relaxed_in": "r²SCAN", "before_relaxation": {"source": "a calculated one from the Alexandria database", "space_group": "I-42m", "cell": {"a": 4.817, "c": 7.203}, "sites": [["Na", "2a", 0, 0, 0], ["Zn", "4d", 0, 0.5, 0.25], ["B", "2b", 0, 0, 0.5], ["O", "8i", 0.1825, 0.1825, 0.3832]]}}, "values": {"formation_energy_eV_per_atom": -2.003, "energy_above_hull_meV_per_atom": 33, "cohesive_energy_eV_per_atom": 4.7, "band_gap_eV": 3.09, "gap_is_direct": false, "least_direct_gap_eV": 3.31, "density_g_per_cm3": 4.76, "volume_Å3_per_atom": 9.97, "magnetic_order": "none", "dimensions_of_bonding": 3, "is_polar": false, "nearest_neighbours_Å": {"B–O": 1.49, "Zn–O": 1.97, "Na–O": 2.3}, "neighbours": {"Na": "8 O (4 at 2.30 and 4 at 2.93 Å)", "Zn": "4 O at 1.97 Å [ZnO₄ tetrahedron, angles 102 to 125°]", "B": "4 O at 1.49 Å", "O": "1 B at 1.49 Å, 2 Zn at 1.97 Å and 2 Na at 2.30 and 2.93 Å"}, "shortest_distances_of_other_pairs_Å": {"Na–Zn": 2.96, "Zn–Zn": 3.38}, "lowest_mixture_of_other_formulas": [{"formula": "ZnO", "space_group": "P6_3mc", "share_of_atoms": 0.5, "formation_energy_eV_per_atom": -1.636, "structure_is_from": "the Materials Project"}, {"formula": "NaBO2", "space_group": "R-3c", "share_of_atoms": 0.5, "formation_energy_eV_per_atom": -2.435, "structure_is_from": "the Materials Project"}], "energy_above_that_mixture_meV_per_atom": 33}, "notes_on_the_results": {"notes": ["Through its 8 O, Na shares edges with 8 Zn and 2 B, and corners with 8 Na and 4 B. Through its 4 O, Zn shares edges with 4 Na, and corners with 4 Zn (Zn–O–Zn 118°) and 4 B. Through its 4 O, B shares edges with 2 Na, and corners with 4 Na and 8 Zn.", "No moments survive from a start with parallel spins.", "The band gap is indirect, from the zone-boundary point k = (0.5, 0.5, 0) to Γ. The least direct gap lies at Γ. Here k is in the reciprocal axes of the conventional cell."]}, "run_times": {"relaxation_and_ground_state": ["The learned potential PET-MAD, first guess at the structure, which DFT may not use (8 atoms): 11 s on 4 vCPUs (Intel Xeon).", "r²SCAN single point, 2 runs (8 atoms): 9 s (5×5×5 k-mesh, spin-polarised) and 10 s (8×8×8 k-mesh) on 4 vCPUs (Intel Xeon).", "r²SCAN relaxation (8 atoms, 5×5×5 k-mesh, 6 steps): 6 s on 4 vCPUs (Intel Xeon).", "r²SCAN single point with band energies, 2 runs (8 atoms, 5×5×5 k-mesh): 8 s (bands at 66 k-points) and 8 s (bands at 7 k-points) on 4 vCPUs (Intel Xeon).", "Together these used 3.5 vCPU-minutes."]}}